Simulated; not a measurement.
{"formula": "Na2Te2O5", "space_group": "C2/c", "property": "surface energy and band edges", "of": {"face": "(1 1 0)", "termination": "half a plane of O, with Te at 0.20 Å, TeO (out of Te2O) at 0.36 Å, half a plane of O at 0.72 Å, Te (out of Te2O) at 0.99 Å, half a plane of O at 1.40 Å and O at 1.89 Å beneath it as cut"}, "method": {"name": "r²SCAN on a slab", "program": "dft"}, "notes": ["The cut isn't flat, but goes round some atoms.", "The cut breaks 8.8 Na–O (2.43 to 2.56 Å) and 1.8 Te–O (2.20 Å) bonds per nm², for the two new faces together.", "The slab is bare and stoichiometric. A learned potential (PET-OMat) chose its cut and starting positions, from which r²SCAN relaxed it, with its middle held.", "The values leave out spin–orbit coupling.", "The remaining notes are on the crystal's structure and ground state.", "The gap in r²SCAN is typically 20 to 30% too narrow, by our tests."], "caution": "Some of these results are doubtful; see the notes after them.", "structure": {"cell": {"a": 23.513, "b": 4.894, "c": 9.741, "beta": 102.63}, "sites": [["Na", "8f", 0.0511, 0.0174, 0.4111], ["Na", "8f", 0.1709, 0.0068, 0.706], ["Te", "8f", 0.06, 0.4954, 0.1779], ["Te", "8f", 0.1896, 0.4114, 0.4537], ["O", "8f", 0.046, 0.47, 0.861], ["O", "8f", 0.0523, 0.1194, 0.1549], ["O", "8f", 0.1459, 0.4958, 0.248], ["O", "8f", 0.1475, 0.0989, 0.4621], ["O", "8f", 0.2469, 0.252, 0.3654]], "relaxed_in": "r²SCAN", "starting_structure": "a measured one from the Crystallography Open Database", "slab": {"atoms": 108, "thickness_A": 14.4, "surface_cell": {"a": 9.74, "b": 12.01, "gamma": 102.4}}}, "values": {"surface_energy_J_per_m2": null, "ionisation_energy_eV": null, "electron_affinity_eV": null}, "ground_state": {"method": "r²SCAN", "program": "dft", "energy_above_hull_meV_per_atom": 0, "magnetic_order": "none"}, "notes_on_the_results": {"notes": ["More than 3.5 Å below the face, neighbouring atoms move 1.3 Å against each other as the slab relaxes, so it may no longer be a piece of this crystal. So its figures are unreliable, and none is given as a value."], "on_the_method": {"known_error": "None applies, since it gives no value."}}, "run_times": {"this_property": ["The learned potential PET-OMat, first guess at the structure, which DFT may not use (36 atoms): 12 s on 4 vCPUs (AMD EPYC).", "The learned potential PET-OMat, screening and relaxations of candidate slabs, 4 runs: from 79 s (at most 128 atoms, 1 face) to 14 min (at most 128 atoms, 12 faces) on 16 vCPUs, summing to 22 min.", "r²SCAN relaxation in a fixed cell, 5 runs (cell with vacuum): from 25 s (36 atoms, 8 k-points, 7 steps) to 1.9 min (108 atoms, 8 k-points, 3 steps) on 16 vCPUs (Intel Xeon), summing to 5.7 min.", "r²SCAN single point, 7 runs: from 11 s (36 atoms, 15 k-points, cell with vacuum) to 66 s (108 atoms, 10 k-points, cell with vacuum) on 16 vCPUs, summing to 3.9 min.", "r²SCAN single point, 3 runs (36 atoms): from 25 s (30 k-points) to 66 s (36 k-points) on 4 vCPUs (Intel Xeon), summing to 2.3 min.", "r²SCAN single point with band energies, 2 runs (cell with vacuum): 35 s (72 atoms, 15 k-points, bands at 18 k-points) and 2.7 min (108 atoms, 10 k-points, bands at 22 k-points) on 16 vCPUs.", "r²SCAN single point with band energies, 2 runs (36 atoms, bands at 1 k-point): 27 s (10 k-points) and 27 s (15 k-points) on 4 vCPUs (Intel Xeon).", "HSE06 single point with band energies (36 atoms, 10 k-points, bands at 4 k-points): 51 s on 16 vCPUs (Intel Xeon).", "HSE06 single point, 2 runs (cell with vacuum): 2.1 min (36 atoms, 6 k-points) and 3.0 min (72 atoms, 3 k-points) on 16 vCPUs (Intel Xeon).", "Together these used 11 vCPU-hours.", "These runs were for 3 cuts of its faces together."]}}